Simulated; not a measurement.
{"formula": "Ca4N2Se", "space_group": "Cmcm", "property": "refractive index and optical absorption", "method": {"name": "r²SCAN by independent particles, moved to HSE06's gap, without excitons, local fields, phonons or spin–orbit coupling", "program": "dft", "known_error": "In our tests on 54 crystals with direct gaps over 1.2 eV, it missed the refractive index measured below the gap by 3% on average, while Abbe numbers were about a quarter too high, and absorption near the edge was often only half the measured."}, "notes": ["The onsets share the error of HSE06's gap. In our tests on 150 semiconductors to which it gave 1 to 4 eV, HSE06 missed the measured gap by 0.3 eV on average, and was up to about 1 eV too narrow in ionic ones.", "The remaining notes are on the crystal's structure and ground state.", "The gap in r²SCAN is typically 20 to 30% too narrow, by our tests."], "caution": "Some of these results are doubtful; see the notes after them.", "structure": {"cell": {"a": 3.726, "b": 12.219, "c": 12.126}, "sites": [["Ca", "4a", 0, 0, 0], ["Ca", "4c", 0, 0.4363, 0.25], ["Ca", "8f", 0, 0.2626, 0.6007], ["N", "8f", 0, 0.3629, 0.0684], ["Se", "4c", 0, 0.1111, 0.25]], "relaxed_in": "r²SCAN", "starting_structure": "a calculated one from the Alexandria database"}, "values": {"refractive_index_at_long_wavelengths": 2.38, "electronic_permittivity": 5.66, "refractive_index_at_589_nm": 2.7, "refractive_index_at_589_nm_by_polarisation": {"along a": 2.69, "along b": 2.7, "along c": 2.71}, "birefringence_at_long_wavelengths": 0.045, "birefringence_at_589_nm": 0.016, "abbe_number": null, "onset_of_direct_absorption_at_1_per_μm_eV": 1.98, "onset_above_band_gap_eV": 0.23, "onset_of_direct_absorption_at_10_per_μm_eV": 2.55, "direct_absorption_at_589_nm_per_μm": 1.4, "efficiency_of_an_ideal_solar_cell_0.5_μm_thick_by_direct_absorption_percent": 19.4}, "ground_state": {"method": "r²SCAN", "program": "dft", "energy_above_hull_meV_per_atom": 42, "magnetic_order": "none"}, "notes_on_the_results": {"notes": ["Every transition is moved up by 0.48 eV, which makes the least direct gap 1.90 eV, as in HSE06. The band gap in HSE06 is 1.75 eV, and without phonons nothing is absorbed between the two.", "The transition across r²SCAN's least direct gap, at Γ, is weak: its Kane energy 2|p|²/m is 0.75 eV, as a mean over polarisations (2.2 along a, 0.00 along b and 0.00 along c). The first transition at that point whose mean Kane energy is 1 eV or more lies 0.57 eV higher.", "Some polarisation reaches 1 per μm at 1.91 eV, and at 2.31 eV all of them do, a spread of 0.40 eV. By axis, it is first reached at 1.91 eV along a, 2.20 eV along b and 2.31 eV along c.", "Up to 9 eV, the mean ε₂, smoothed, has peaks of 5.3 at 4.0 eV, 5.9 at 5.6 eV and 6.3 at 8.2 eV.", "Light of 589 nm lies above the direct gap, so the index there is the real part of a complex one, which we haven't tested and which can change fast with the wavelength. The mean index rises by 0.2360 from 656 to 486 nm, for an Abbe number of 7.2, which doesn't count, since the crystal absorbs at or near those wavelengths.", "Sunlight (AM1.5G) offers 21.0 mA/cm² above the band gap of 1.75 eV, of which a film 500 nm thick on a mirror, with no reflection at its front, absorbs 14.6 by direct transitions. With only the radiative loss of a perfect absorber with that gap, a film's efficiency would be 19.4%."]}, "run_times": {"this_property": ["HSE06 single point with band energies (14 atoms, 96 k-points, bands at 1 k-point): 46 s on 16 vCPUs (AMD EPYC).", "r²SCAN single point with independent-particle optics, 2 runs (14 atoms, 80 k-points): 21 s (1 k-point for the optics, 60 empty bands) and 7.2 min (94 empty bands) on 4 vCPUs (AMD EPYC).", "Together these used 42 vCPU-minutes."]}}